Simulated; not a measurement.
{"material": "amorphous In₄₀Zn₃₇Zr₂₃ oxide", "family": "amorphous oxide semiconductors", "design": {"base": "Zn", "second": "Zr", "second_percent": 23, "third": "In", "third_percent": 40, "fourth": null, "fourth_percent": 0}, "nominal_atomic_percent": {"In": 16.46, "O": 58.85, "Zn": 15.23, "Zr": 9.47}, "method": "One cell of this glass, which learned potentials quenched from the melt and DFT then relaxed. One cell's values scatter about the glass's. Springs kept the hot anions from pairing. So fast a quench leaves more disorder than a real glass has, and the composition may really crystallise or unmix. VASP then calculated the cells in r²SCAN+rVV10 at one k-point, without spin. A cell counts as relaxed if no force is over 0.15 eV/Å. A learned potential proposes how the ions follow a strain or a field, and directions in which it slides are pinned. That can leave one cell's modulus a fifth too high. The moduli are Voigt's averages, an upper bound. Neighbours are counted within 1.32 times the cation's usual distance to its three nearest anions, and their means are over the cations. The mean bond length averages each kind of bond's median. The formation energy is from the elements' crystals and molecules, whose runs had their own cutoff and k-meshes, with no correction. The electrons' responses are plain r²SCAN's. ε∞ is from our DFT code, by perturbation theory on a 3×3×3 mesh, with the cells as VASP had relaxed them. The ions' part of κ is VASP's, with Born charges from a finite field at one k-point. The spectrum is VASP's, of independent electrons on a 3×3×3 mesh, with the empty bands raised by HSE06's shift. Tauc's line is fitted where α is 30,000 to 200,000 per cm, and no gap is given where it ends well below the cells' lowest transitions. The index is at 633 nm, from our DFT code's ε∞, with that spectrum's dispersion.", "check_against_measurements": {"summary": "Against measurements on dense films and bulk glasses of oxides and oxynitrides, this method's mean error, and its root-mean-square error in a change, were: density 1% low and 5% (45 cases); Young's modulus 18% low and 21% (29 cases); index 1% high and 3% (34 cases); dielectric constant κ 3% low and 37% (76 cases); Tauc gap 13% low and 23% (31 cases, and 1 with no value). Over amorphous materials of all sorts, they were 1% high and 2% for 50 bond lengths, and 1% high and 13% for 53 coordination numbers. No formation energy or thermal conductivity was compared. Those cases had ε∞ from VASP's finite field at one k-point, so the index and κ with our DFT code's ε∞ haven't been compared with measurements.", "properties": {"density": {"bar": "met", "least_change_taken_as_resolved": "12%"}, "Young's modulus": {"bar": "missed, with an error in a change of 21% (23% among films), against a bar of 11% and 64% for predicting no change", "least_change_taken_as_resolved": "26%"}, "refractive index": {"bar": "missed, with an error in a change of 4.1% among films, against a bar of 3.5% and 19% for predicting no change", "least_change_taken_as_resolved": "7%"}, "dielectric constant κ": {"bar": "missed, with an error in a change of 37% (45% among films), against a bar of 15% and 90% for predicting no change", "least_change_taken_as_resolved": "57%"}, "mean bond length": {"bar": "missed, with an error in a change of 2.7% among films, against a bar of 2% and 22% for predicting no change", "least_change_taken_as_resolved": "4%"}, "mean coordination number": {"bar": "missed, with an error in a change of 13% (15% among films), against a bar of 10% and 69% for predicting no change", "least_change_taken_as_resolved": "17%"}}}, "atoms_in_the_cell": {"In": 16, "O": 59, "Zn": 15, "Zr": 10}, "density_g_per_cm3": 6.081, "youngs_modulus_gpa": 111.997, "mean_coordination": 5.366, "mean_bond_length_angstrom": 2.112, "formation_energy_ev_per_atom": -2.264, "static_dielectric_constant": 18.987, "refractive_index": 2.129, "bulk_modulus_gpa": 115.575, "shear_modulus_gpa": 41.837, "electronic_dielectric_constant": 4.354, "hse06_gap_between_levels_at_gamma_ev": 3.23, "failures": [], "structure_from_the_learned_potential": {"cubic_cell_side_angstrom": 10.859, "positions_angstrom": {"In": [[3.695, 1.584, 5.092], [2.248, 10.805, 0.46], [3.403, 1.924, 8.921], [6.688, 7.424, 7.73], [1.426, 3.653, 6.09], [6.131, 1.818, 7.342], [9.226, 4.288, 7.089], [7.919, 10.198, 2.316], [6.214, 4.612, 9.305], [3.472, 6.165, 8.297], [9.488, 9.767, 10.199], [3.387, 9.399, 6.837], [0.568, 0.952, 7.608], [10.55, 8.389, 2.14], [9.938, 1.92, 1.822], [3.071, 4.881, 0.18]], "O": [[6.69, 0.732, 9.146], [3.784, 1.48, 2.792], [0.249, 7.641, 5.565], [9.525, 0.502, 8.72], [7.293, 0.514, 6.107], [6.716, 3.159, 0.032], [5.626, 3.675, 2.567], [1.333, 10.08, 6.63], [3.475, 2.937, 0.635], [4.343, 0.697, 10.641], [2.12, 6.91, 0.48], [8.236, 6.128, 4.221], [1.073, 4.127, 0.671], [6.349, 9.156, 3.344], [2.715, 4.915, 2.388], [1.502, 1.382, 9.541], [4.943, 3.165, 8.453], [6.958, 8.069, 5.67], [5.752, 8.741, 0.189], [4.887, 8.493, 8.055], [0.201, 3.29, 3.107], [2.51, 3.108, 4.402], [2.39, 4.426, 9.077], [4.391, 0.259, 7.828], [5.442, 5.702, 7.605], [9.804, 2.771, 10.676], [9.283, 0.575, 3.42], [10.229, 5.062, 8.971], [7.455, 9.119, 8.842], [1.112, 1.245, 1.617], [3.206, 9.243, 10.158], [2.483, 1.961, 6.868], [8.707, 8.659, 0.995], [4.576, 6.07, 10.271], [3.39, 9.51, 1.974], [4.388, 10.494, 4.986], [10.497, 1.103, 5.684], [8.574, 6.372, 7.148], [8.544, 3.494, 2.441], [9.44, 9.347, 6.412], [1.007, 9.472, 3.443], [3.333, 7.992, 5.248], [2.131, 7.702, 7.969], [10.416, 8.191, 9.107], [5.351, 2.802, 5.623], [9.207, 8.844, 3.794], [10.473, 6.352, 2.684], [10.632, 4.855, 5.525], [7.065, 6.306, 1.859], [8.337, 3.476, 5.182], [6.305, 0.648, 2.116], [0.045, 3.01, 7.629], [2.831, 5.23, 6.379], [8.68, 0.532, 0.59], [5.574, 5.468, 4.614], [0.515, 9.43, 0.43], [7.428, 6.326, 9.64], [4.579, 7.082, 2.556], [7.759, 3.217, 8.226]], "Zn": [[4.822, 10.48, 2.9], [7.182, 4.448, 1.513], [1.923, 6.795, 5.736], [6.615, 3.665, 4.286], [1.071, 5.762, 1.744], [2.815, 8.896, 3.72], [8.236, 10.351, 7.543], [4.699, 4.604, 6.154], [7.242, 7.473, 0.339], [0.338, 8.505, 7.365], [4.342, 5.149, 3.184], [8.707, 1.585, 5.061], [9.269, 6.66, 9.071], [6.293, 9.872, 5.257], [1.457, 8.145, 9.911]], "Zr": [[4.016, 7.894, 0.793], [8.206, 1.9, 9.868], [9.083, 7.459, 5.464], [2.128, 2.847, 2.389], [6.419, 7.083, 3.626], [5.344, 10.001, 9.449], [10.588, 10.138, 4.845], [9.669, 4.647, 3.689], [5.198, 2.062, 1.278], [0.497, 3.627, 9.654]]}}, "structure_relaxed_by_dft": {"cubic_cell_side_angstrom": 10.848, "positions_angstrom": {"In": [[3.694, 1.578, 5.089], [2.245, 10.795, 0.472], [3.398, 1.922, 8.916], [6.685, 7.409, 7.711], [1.416, 3.646, 6.093], [6.124, 1.818, 7.331], [9.212, 4.289, 7.085], [7.905, 10.183, 2.31], [6.202, 4.611, 9.302], [3.461, 6.151, 8.285], [9.478, 9.762, 10.185], [3.395, 9.393, 6.814], [0.569, 0.948, 7.593], [10.539, 8.375, 2.127], [9.916, 1.911, 1.83], [3.072, 4.878, 0.194]], "O": [[6.693, 0.73, 9.134], [3.772, 1.473, 2.795], [0.254, 7.667, 5.535], [9.518, 0.505, 8.706], [7.296, 0.527, 6.1], [6.708, 3.155, 0.037], [5.603, 3.679, 2.561], [1.344, 10.066, 6.615], [3.462, 2.93, 0.64], [4.349, 0.699, 10.63], [2.118, 6.901, 0.479], [8.216, 6.122, 4.204], [1.071, 4.123, 0.676], [6.342, 9.151, 3.343], [2.698, 4.909, 2.405], [1.485, 1.405, 9.534], [4.948, 3.155, 8.459], [6.957, 8.062, 5.657], [5.754, 8.744, 0.2], [4.891, 8.486, 8.038], [0.192, 3.289, 3.107], [2.488, 3.092, 4.407], [2.396, 4.417, 9.08], [4.398, 0.259, 7.819], [5.432, 5.694, 7.601], [9.786, 2.779, 10.68], [9.28, 0.559, 3.418], [10.227, 5.056, 8.956], [7.449, 9.106, 8.84], [1.099, 1.243, 1.619], [3.214, 9.236, 10.142], [2.489, 1.957, 6.871], [8.707, 8.642, 0.983], [4.576, 6.073, 10.265], [3.389, 9.507, 1.959], [4.398, 10.481, 4.989], [10.524, 1.107, 5.652], [8.567, 6.37, 7.134], [8.505, 3.474, 2.47], [9.433, 9.336, 6.401], [1.016, 9.444, 3.424], [3.332, 7.968, 5.247], [2.128, 7.69, 7.968], [10.403, 8.192, 9.094], [5.349, 2.8, 5.611], [9.197, 8.832, 3.777], [10.451, 6.344, 2.69], [10.624, 4.887, 5.524], [7.024, 6.307, 1.847], [8.338, 3.474, 5.187], [6.305, 0.665, 2.139], [0.028, 3.001, 7.617], [2.822, 5.218, 6.38], [8.656, 0.527, 0.585], [5.576, 5.465, 4.612], [0.516, 9.428, 0.425], [7.422, 6.309, 9.627], [4.543, 7.094, 2.568], [7.747, 3.22, 8.223]], "Zn": [[4.814, 10.469, 2.906], [7.175, 4.45, 1.515], [1.908, 6.773, 5.716], [6.613, 3.649, 4.272], [1.062, 5.757, 1.751], [2.827, 8.836, 3.689], [8.228, 10.338, 7.532], [4.693, 4.601, 6.14], [7.24, 7.467, 0.328], [0.348, 8.495, 7.357], [4.331, 5.152, 3.185], [8.72, 1.583, 5.058], [9.266, 6.655, 9.06], [6.305, 9.875, 5.253], [1.45, 8.139, 9.899]], "Zr": [[4.016, 7.888, 0.778], [8.196, 1.906, 9.852], [9.08, 7.448, 5.445], [2.114, 2.841, 2.397], [6.4, 7.082, 3.624], [5.349, 9.987, 9.435], [10.594, 10.113, 4.833], [9.65, 4.637, 3.699], [5.195, 2.062, 1.277], [0.5, 3.61, 9.65]]}}, "run_times": ["r²SCAN response to a field in our DFT code, 4 runs (97 to 100 atoms): 26 to 34 s each on one H100."]}